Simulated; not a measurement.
{"formula": "TiS2", "space_group": "I4/m", "property": "effective masses", "method": {"name": "r²SCAN without spin–orbit coupling or phonons, as the bare bands' conductivity masses, averaged over each edge's carriers at 300 K", "program": "The DFT code and BoltzTraP2 26.3.1"}, "notes": ["A carrier's mass is the harmonic mean over directions.", "The distance to the next band is the least at one k-point, among the states within 0.1 eV of the edge.", "Coordinates of k are in the reciprocal axes of the conventional cell."], "caution": "Some of these results are doubtful; see the notes after them.", "values": {"electron_mass_mₑ": 0.8, "electron_masses_by_direction_mₑ": {"in the ab plane": 4.7, "along c": 0.3}, "electron_density_of_states_mass_mₑ": 3.1, "effective_density_of_conduction_states_at_300_K_per_cm3": 1.4e+20, "conduction_bottom_at": "near k = (0.18, 0.68, 0)", "distance_to_the_next_conduction_band_eV": 0.02, "hole_mass_mₑ": 0.35, "hole_masses_by_direction_mₑ": {"in the ab plane": 0.85, "along c": 0.16}, "hole_density_of_states_mass_mₑ": 0.52, "effective_density_of_valence_states_at_300_K_per_cm3": 9.3e+18, "valence_top_at": "Γ", "distance_to_the_next_valence_band_eV": 0.06}, "measured": ["Measured on TiS2 (C6 (CdI2 type), P-3m1): electron mass 1.5 m_e (9e+20 carriers per cm³, 298 K, n-type, slightly Ti-rich).", "Measured on TiS2 (C6, P-3m1): electron mass 1.5 m_e (single crystal, 9e+20 carriers per cm³, 298 K, n-type, Ti-rich)."], "structure": {"cell": {"a": 12.573, "c": 3.424}, "sites": [["Ti", "8h", 0.166, 0.3316, 0], ["S", "8h", 0.0385, 0.666, 0], ["S", "8h", 0.3043, 0.6472, 0]], "relaxed_in": "r²SCAN", "starting_structure": "a calculated one from the Open Quantum Materials Database"}, "ground_state": {"method": "r²SCAN", "program": "dft", "energy_above_hull_meV_per_atom": 55, "magnetic_order": "none"}, "notes_on_the_results": {"notes": ["The gap of these bands, 0.52 eV, is well under HSE06's with spin–orbit coupling, 0.98, so a light band's mass is probably too light.", "The remaining notes are on the crystal's structure and ground state.", "The crystal lies 55 meV per atom above another structure of this formula, one from the Materials Project in space group P-3m1.", "At its size, the gap in r²SCAN is typically 20 to 40% too narrow, by our tests, and can be under half the real one."], "on_the_method": {"known_error": "These bands' gap is far from HSE06's, which our tests don't cover, and a light band's mass can then be off by a factor of two or more."}}, "run_times": {"this_property": ["r²SCAN single point with band energies, 2 runs (12 atoms, 81 k-points): 8 s (bands at 1 k-point) and 13 s (bands at 34 k-points) on 4 vCPUs (AMD EPYC).", "r²SCAN single point with band energies, 5 runs (12 atoms, 81 k-points): from 8 s (bands at 253 k-points) to 17 s (bands at 320 k-points) on 16 vCPUs (AMD EPYC), summing to 60 s.", "BoltzTraP2, band interpolation and Boltzmann transport (12 atoms, 7 bands, 663 irreducible k-points): 19 s on 4 vCPUs (AMD EPYC).", "Together these used 19 vCPU-minutes."]}}